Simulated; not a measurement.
{"formula": "MoO3", "space_group": "Pna2_1", "property": "point defect", "of": {"defect": "interstitial Mo"}, "method": {"name": "r²SCAN supercell at one k-point, searched from several starting structures in PBEsol, relaxed in VASP, given its energies by single points in our DFT code, corrected for its size, and set against HSE06's band edges", "program": "VASP 6.6.1 for the supercells' structures, with our DFT code for their energies, our DFT code for the band edges and the permittivity, and pydefect 0.10.1 for the correction", "known_error": "This sort of defect wasn't checked systematically, but donors' levels deeper than 0.1 eV were 0.4 eV from measured ones on average, and anion vacancies' 0.6 eV; formation energies were 0.5 eV off for Schottky and Frenkel pairs, nearly all in halides, and a like calculation of neutral oxygen vacancies was 0.8 eV off. All those tests but the oxygen vacancies' had VASP's energies for the supercells, and not our DFT code's. The cells weren't relaxed again in our DFT code, which would usually change the energies only slightly."}, "notes": ["Charges from +6 to +2 were calculated, in a supercell of 64 atoms whose images lie 10.6 Å apart. There, at one mean-value k-point, away from Γ, VASP relaxed 17 defect structures with PBEsol, and then, with r²SCAN, the best at each charge that the defect held. A relaxation stops, often at its first step in the second functional, once it is predicted to gain under 4 meV more in the first or 8 meV in the second, and that gain is counted. One that runs out of steps may have up to 50 meV left. The size correction (after Kumagai and Oba) uses a static permittivity of 10 to 125 by axis.", "The remaining notes are on the crystal's structure and ground state.", "The gap in r²SCAN is typically 20 to 30% too narrow, by our tests."], "caution": "Some of these results are doubtful; see the notes after them.", "structure": {"cell": {"a": 5.587, "b": 5.423, "c": 7.164}, "sites": [["Mo", "4a", 0.0834, 0.006, 0], ["O", "4a", 0.0083, 0.9309, 0.2479], ["O", "4a", 0.1987, 0.2867, 0.4594], ["O", "4a", 0.2512, 0.7711, 0.5362]], "relaxed_in": "r²SCAN", "starting_structure": "a calculated one from the Alexandria database"}, "values": {"host_band_gap_eV": 3.08, "stable_charges": [6, 5], "further_charges_may_be_stable": true, "transition_levels": [{"charges": "+6/+5", "above_valence_band_eV": null, "below_conduction_band_eV": null}], "formation_energy_with_fermi_level_at_valence_band_top_eV": {"+6": -12.24, "+5": null}, "formation_energy_with_fermi_level_in_mid_gap_eV": -3.01, "growth_for_these_energies": {"favours_the_defect": "most", "chemical_potentials_from_elements_at_0_K_eV": {"Mo": -4.6}, "in_equilibrium_with": ["solid Mo₉O₂₆ from the Materials Project"]}, "opposite_growth": {"chemical_potentials_from_elements_at_0_K_eV": {"Mo": -4.98}, "in_equilibrium_with": ["O₂ gas at 1000 K and 1 bar"], "adds_to_formation_energy_eV": 0.38}, "unpaired_electrons": {"+6": 0, "+5": 1}}, "ground_state": {"method": "r²SCAN", "program": "our DFT code", "energy_above_hull_meV_per_atom": 0, "magnetic_order": "none"}, "notes_on_the_results": {"notes": ["Aligned by the mean electrostatic potential, HSE06's valence-band top lies 0.65 eV below r²SCAN's, and its conduction-band bottom 0.24 eV above r²SCAN's, whose gap is 2.19 eV with the supercell's settings. Unless it is said below, a deep level stays put while those edges move, so its depth changes by that edge's shift.", "The formation energies and levels are from single points in our DFT code with r²SCAN, at the same k-point, on the structures that VASP relaxed: the perfect cell's and the defect's at charges of +6, +5, +4, +3 and +2, and also as the trapped electron distorts it. The elements' energies are our DFT code's too, as the chemical potentials are. The structures, the spins, the orbitals that decide which states count, the band masses and the relaxation that follows a capture are VASP's. So are r²SCAN's own gap and band edges above.", "It isn't known whether the defect can turn negative.", "At a charge of +6, it has 5 O at 1.75 to 2.09 Å, and one O atom has moved 1.0 Å towards it. At a charge of +5 the defect has the localised electron. 57% of its orbital is on one Mo, with 13% in all on two more Mo nearby. The first Mo's 6 bonds to O, of 1.69 to 2.28 Å, change by between −0.09 and +0.11 Å.", "From its element at 0 K, whatever else that would form, it costs 4.60 eV less.", "The following capture's numbers are only for information, and aren't settled, since the energy of one of its two charges isn't. At a charge of +5 the defect can capture a hole from the valence-band top, which frees 1.99 eV. The atoms then move, by 2.7 amu^½ Å in mass-weighted distance, and give 0.73 eV to phonons, so the emission peaks at 1.26 eV. Of that relaxation, 0.24 eV is the correction for the cell's size, mostly for the ions' polarisation beyond it. The motion and its forces are only those within the cell. By the forces that set off that motion, the phonons' mean energy is 79 meV, and so the Huang–Rhys factor is 9.2. That makes the band 0.56 eV wide at half its height in the cold, and 0.59 eV at 300 K. The two states' parabolas cross 0.55 eV up, which is the classical barrier to capture without light. Any error in HSE06's gap passes into these energies.", "Where Mo has a partly filled d or f shell, its levels are less sure, since r²SCAN misplaces such a shell. At a charge of +6 the correction for the cell's size is 2.7 eV. It takes the charge as a point, and hasn't been tested here at so high a charge, so what rests on that state is less sure than usual.", "These further numbers aren't settled. States at a charge of +4 and +2 aren't counted, since this method can't put a further, loosely held electron on the same footing as the trapped first one. If they are counted, then by r²SCAN's own states, at +6, +5, +4, +3 and +2, without the trapped one, the metastable (+3/+2) lies 0.51 eV below the conduction-band bottom, the metastable (+4/+3) lies 0.30 eV below the conduction-band bottom, (+5/+2) lies 0.30 eV below the conduction-band bottom and the metastable (+5/+4) lies 0.09 eV below the conduction-band bottom. A carrier in a wide orbital is counted from its band edge there, and moves with it from r²SCAN to HSE06. The energy of so spread an electron depends on the cell. At its one k-point, the perfect crystal's lowest empty level lies 0.35 eV above the conduction-band bottom.", "At a charge of +5 the electron settles deeply on Mo, whose empty d levels r²SCAN may put far too low, so that charge's energy and levels aren't settled. Whether a charge more negative than +5 is stable isn't known, since that turns on an energy that this method can't give.", "These numbers aren't settled, and are only for information. With the Fermi level at the valence-band top, the formation energy came out at −10.26 eV at a charge of +5, −7.43 eV or less at +4, −4.60 eV or less at +3, −1.66 eV or less at +2, 1.35 eV or less at +1 and 4.42 eV or less at 0. A bound isn't a run's energy, but that of the next charge with a weakly bound carrier added. A localised carrier's energy is from an orbital of the distorted cell without it, and moves with its band edge from r²SCAN to HSE06. Counted from the valence-band top, the runs put the level (+6/+5) at 1.99 eV.", "O₂ is taken as no richer than at 1000 K and 1 bar, and all else is at 0 K. With the Fermi level less than 2.04 eV above the valence-band top its energy is below zero, so it would form until it had pushed the Fermi level back.", "The size correction reaches 2.7 eV, so the energy at a charge of +6 is less sure. Only its likeliest places were calculated, so a lower one may have been missed. Only the nearest neighbours are listed, so longer bonds may be left out. In such a compound of Mo, HSE06's gap may be too wide as well as too narrow, and the levels' depths err with it. The edges' error also passes into the formation energies of charged states, and of those with a shallow or localised carrier."]}, "run_times": {"this_property": ["Our DFT code, r²SCAN single point, 8 runs: from 8 s (16 atoms, 48 k-points) to 50 s (65 atoms, 1 k-point, spin-polarised, charged cell) on 4 vCPUs, summing to 2.9 min.", "Our DFT code, HSE06 single point with band energies (16 atoms, 54 k-points, bands at 3 k-points): 83 s on 16 vCPUs (AMD EPYC).", "Our DFT code, r²SCAN single point with band energies, 2 runs (16 atoms, 96 k-points): 16 s (bands at 4 k-points) and 54 s (bands at 14 k-points) on 4 vCPUs.", "Our DFT code, r²SCAN DFPT Γ-point phonons, permittivity and Born charges with their ground state (16 atoms, 72 k-points, further k-points of its own for the field's response): 51 s on 16 vCPUs (AMD EPYC).", "Our DFT code, r²SCAN DFPT Γ-point phonons with their ground state (16 atoms, 280 k-points): 91 s on 16 vCPUs (AMD EPYC).", "pydefect, finite-size charge corrections, 31 runs: 2 to 8 s each on 4 vCPUs, summing to 1.8 min.", "Its runs, timed or not, include those on the perfect crystal, and any on an element, but not those behind its hull of competing phases."]}}